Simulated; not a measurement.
{"formula": "Sr3Nb2O8", "space_group": "R-3m", "property": "phonon spectrum", "method": {"name": "harmonic phonons by finite displacements in r²SCAN", "program": "Our DFT code for the forces and phonopy 4.13 for the interpolation, with our own scripts for the force constants and sums", "known_error": "In our tests of r²SCAN, 11 of 136 crystals with a measured structure had an imaginary mode, and in 7 crystals whose lowest mode was at 20i to 73i cm⁻¹, VASP's lay within 9 cm⁻¹ of it."}, "notes": ["The force constants are from frozen waves at 4 distinct wavevectors, on a superlattice that is at least 11 Å across.", "The LO–TO splitting is from Born charges and ε∞ found by perturbation theory in our DFT code with r²SCAN.", "The optical frequencies at Γ are without the shift of the longitudinal modes.", "The zone's boundary is listed only where a wave doubles the cell.", "The dispersion's lines are in the reciprocal axes of the conventional cell, and run from Γ up to the wave that doubles the primitive cell. A point with * is interpolated, which is least sure for the lowest branches, and can make a real mode imaginary. At ζ = 0 the longitudinal modes have their shift for that direction.", "A negative frequency is an imaginary one.", "Wavevectors q are in the reciprocal axes of the conventional cell.", "The remaining notes are on the crystal's structure and ground state.", "In a wide-gap oxide of Ti, V, Nb, Ta, Mo or W, the gap in r²SCAN is typically 0 to 15% below the measured edge of absorption, by our tests."], "caution": "Some of these results are doubtful; see the notes after them.", "structure": {"cell": {"a": 5.927, "c": 20.098}, "sites": [["Sr", "3a", 0, 0, 0], ["Sr", "6c", 0, 0, 0.1945], ["Nb", "6c", 0, 0, 0.404], ["O", "6c", 0, 0, 0.3131], ["O", "18h", 0.1629, 0.8371, 0.1008]], "relaxed_in": "r²SCAN", "starting_structure": "a calculated one from the Alexandria database"}, "values": {"has_imaginary_modes": true, "most_imaginary_frequency_cm-1": -104, "most_imaginary_at": "q = (0, 0, 3/2)", "highest_frequency_cm-1": 910, "optical_frequencies_at_gamma_cm-1": [-103, -37, -37, -18, 57, 57, 76, 76, 118, 118, 121, 141, 141, 146, 167, 167, 213, 219, 280, 280, 280, 280, 303, 334, 334, 337, 337, 400, 720, 720, 726, 726, 777, 781, 873, 880], "highest_longitudinal_frequency_at_gamma_cm-1": 910, "frequencies_at_zone_boundary_cm-1": {"q = (0, 0, 3/2)": [-104, -74, -74, -43, -43, -15, 24, 24, 102, 102, 121, 121, 130, 130, 130, 148, 158, 158, 169, 175, 206, 288, 288, 306, 306, 325, 325, 330, 330, 379, 407, 718, 718, 729, 729, 798, 852, 869, 908], "q = (0, 1/2, 1)": [-60, -56, -18, 48, 62, 64, 84, 89, 113, 121, 123, 125, 141, 143, 158, 168, 173, 182, 192, 193, 197, 255, 268, 281, 288, 290, 314, 338, 340, 352, 373, 720, 729, 751, 773, 806, 836, 862, 874], "q = (1/2, 0, 1/2)": [-49, 20, 41, 54, 56, 65, 82, 91, 105, 108, 115, 115, 131, 147, 159, 166, 171, 182, 197, 198, 209, 244, 257, 270, 286, 300, 316, 332, 345, 369, 377, 719, 729, 763, 763, 786, 828, 869, 875]}, "dispersion_cm-1": {"(ζ, 0, 0)": {"ζ = 0": [-103, -37, -27, -18, 0, 0, 0, 57, 76, 76, 118, 118, 121, 141, 141, 144, 146, 167, 202, 213, 219, 280, 280, 280, 292, 303, 334, 334, 337, 337, 400, 720, 720, 726, 777, 781, 832, 873, 880], "ζ = 3/4*": [-70, -51, -14, 35, 54, 56, 69, 70, 102, 105, 119, 122, 124, 132, 137, 141, 161, 164, 175, 192, 205, 275, 284, 286, 294, 315, 320, 331, 339, 369, 383, 718, 729, 738, 760, 790, 842, 866, 890], "ζ = 1*": [-103, -67, -67, -32, -32, -16, 19, 19, 96, 96, 107, 125, 125, 131, 131, 133, 160, 160, 168, 190, 216, 285, 285, 300, 300, 328, 328, 332, 332, 378, 405, 718, 718, 729, 729, 793, 854, 870, 909], "ζ = 3/2": [-60, -56, -18, 48, 62, 64, 84, 89, 113, 121, 123, 125, 141, 143, 158, 168, 173, 182, 192, 193, 197, 255, 268, 281, 288, 290, 314, 338, 340, 352, 373, 720, 729, 751, 773, 806, 836, 862, 874]}, "(ζ, ζ, 0)": {"ζ = 0": [-103, -37, -27, -18, 0, 0, 0, 57, 76, 76, 118, 118, 121, 141, 141, 144, 146, 167, 202, 213, 219, 280, 280, 280, 292, 303, 334, 334, 337, 337, 400, 720, 720, 726, 777, 781, 832, 873, 880], "ζ = 1/3*": [-37, 11, 14, 64, 69, 86, 92, 97, 104, 107, 119, 130, 140, 142, 144, 153, 172, 177, 193, 201, 210, 262, 263, 270, 289, 301, 322, 322, 331, 362, 371, 722, 723, 765, 772, 807, 821, 865, 870], "ζ = 1/2": [-60, -56, -18, 48, 62, 64, 84, 89, 113, 121, 123, 125, 141, 143, 158, 168, 173, 182, 192, 193, 197, 255, 268, 281, 288, 290, 314, 338, 340, 352, 373, 720, 729, 751, 773, 806, 836, 862, 874]}, "(0, 0, ζ)": {"ζ = 0": [-103, -37, -37, -18, 0, 0, 0, 57, 57, 76, 76, 118, 118, 121, 141, 141, 155, 167, 167, 213, 234, 280, 280, 280, 280, 334, 334, 337, 337, 374, 400, 720, 720, 726, 726, 781, 855, 873, 910], "ζ = 3/4*": [-103, -58, -58, -17, -17, -17, 20, 20, 82, 91, 91, 124, 124, 128, 135, 135, 161, 161, 163, 201, 223, 282, 282, 294, 294, 331, 331, 334, 334, 376, 404, 719, 719, 728, 728, 789, 855, 871, 909], "ζ = 11/8*": [-104, -73, -73, -42, -42, -15, 23, 23, 101, 101, 122, 122, 129, 130, 130, 145, 158, 158, 171, 175, 206, 288, 288, 306, 306, 325, 325, 330, 330, 379, 407, 718, 718, 729, 729, 798, 853, 869, 908], "ζ = 3/2": [-104, -74, -74, -43, -43, -15, 24, 24, 102, 102, 121, 121, 130, 130, 130, 148, 158, 158, 169, 175, 206, 288, 288, 306, 306, 325, 325, 330, 330, 379, 407, 718, 718, 729, 729, 798, 852, 869, 908]}}, "density_of_states": {"bin_width_cm-1": 50, "percent_of_modes": [5, 11, 16, 12, 4, 11, 10, 5, 0, 0, 0, 0, 0, 0, 7, 6, 3, 5, 0], "percent_imaginary": 6.3}, "mean_frequency_cm-1": null, "zero_point_energy_meV_per_atom": null, "vibrational_entropy_J_per_K_mol_atoms": null, "isochoric_heat_capacity_J_per_K_mol_atoms": null}, "ground_state": {"method": "r²SCAN", "program": "our DFT code", "energy_above_hull_meV_per_atom": 62, "magnetic_order": "none"}, "notes_on_the_results": {"notes": ["There are imaginary modes at 4 of the 4 wavevectors that were calculated. The lowest calculated mode is 104i cm⁻¹ at q = (0, 0, 3/2). It has 100% of its kinetic energy on O, and moves the atoms mostly perpendicular to c. O moves furthest. So the crystal would distort at 0 K, unless zero-point motion prevents it. Heat can make such a structure stable, which harmonic phonons can't show.", "The sums over the modes don't count as values, since they need every mode to be real. With every imaginary mode, which is 6.3% of all, taken as a real one of the same size, the sums over the zone give a mean frequency of 304 cm⁻¹, a zero-point energy of 56.5 meV per atom, and at 298 K an entropy of 28.9 and a heat capacity of 20.0 J/(K·mol of atoms). The lowest gap in the spectrum runs from 234 to 244 cm⁻¹."]}, "run_times": {"this_property": ["Our DFT code, r²SCAN single point, 13 runs (13 atoms, 4×4×4 k-mesh): 9 to 18 s each on 4 vCPUs (AMD EPYC), summing to 3.6 min.", "Our DFT code, r²SCAN single point, 32 runs (26 atoms, 32 k-points): 9 to 19 s each on 16 vCPUs (AMD EPYC), summing to 6.8 min.", "Our DFT code, r²SCAN DFPT permittivity and Born charges with their ground state (13 atoms, 4×4×4 k-mesh, further k-points of its own for the field's response): 12 s on 4 vCPUs (AMD EPYC 9R45).", "phonopy, phonon spectrum and thermal properties from given force constants (13 atoms): 4 s on 4 vCPUs (AMD EPYC).", "phonopy, phonon density of states from given force constants (13 atoms): 3 s on 4 vCPUs (AMD EPYC).", "phonopy, phonon dispersion from given force constants (13 atoms): 2 s on 4 vCPUs (AMD EPYC).", "Together these used 2.1 vCPU-hours."]}}